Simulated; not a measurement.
{"formula": "C8H4F3N", "space_group": "P2_1/c", "property": "self-trapping of a carrier as a small polaron", "of": {"carrier": "hole"}, "method": {"name": "r²SCAN+rVV10 supercell at one k-point, searched from several distortions in PBEsol, with the carrier's self-interaction avoided by taking its energy from an orbital of the distorted, neutral cell and its forces from a run with a twentieth of it, and corrected for the cell's size", "program": "VASP 6.6.1, with our DFT code for the permittivities, and pydefect 0.10.1 for the correction", "known_error": "In 34 cases in oxides and halides, of which only three were free holes, it agreed with measurement on whether a carrier traps itself."}, "notes": ["The remaining notes are on the crystal's structure and ground state.", "In a crystal of molecules, the gap in r²SCAN+rVV10 was typically 35 to 45% narrower than by G₀W₀ in our tests."], "values": {"trapping_energy_eV": null}, "structure": {"cell": {"a": 7.926, "b": 5.893, "c": 15.403, "beta": 109.05}, "sites": [["C", "4e", 0.1589, 0.2392, 0.071], ["C", "4e", 0.1654, 0.1869, 0.4162], ["C", "4e", 0.2034, 0.1166, 0.5075], ["C", "4e", 0.2115, 0.0487, 0.3549], ["C", "4e", 0.2838, 0.5937, 0.037], ["C", "4e", 0.2931, 0.6593, 0.8847], ["C", "4e", 0.3274, 0.7315, 0.9747], ["C", "4e", 0.3415, 0.6936, 0.317], ["H", "4e", 0.0982, 0.1528, 0.894], ["H", "4e", 0.1837, 0.1012, 0.2842], ["H", "4e", 0.3106, 0.6482, 0.1074], ["H", "4e", 0.3877, 0.6049, 0.4966], ["N", "4e", 0.1241, 0.1209, 0.1226], ["F", "4e", 0.1957, 0.6113, 0.2517], ["F", "4e", 0.4359, 0.6915, 0.7728], ["F", "4e", 0.4404, 0.5131, 0.3572]], "relaxed_in": "r²SCAN+rVV10", "starting_structure": "a measured one from the Crystallography Open Database"}, "ground_state": {"method": "r²SCAN+rVV10", "program": "our DFT code", "energy_above_hull_meV_per_atom": 314, "magnetic_order": "none"}, "notes_on_the_results": {"notes": ["The supercell has 128 atoms, and its images lie 9.9 Å apart. In that cell, at one mean-value k-point, away from Γ, VASP relaxed seven starting distortions with PBEsol, and then with r²SCAN+rVV10 the lowest that stayed localised and the likeliest that didn't. In r²SCAN+rVV10, at that k-point, the undistorted cell's highest filled orbital is 78% on C and 17% on N, counting only what lies within spheres about the atoms. The hole's level is the energy of the highest filled orbital of the distorted, neutral cell.", "Self-trapping energy: not settled, since the hole keeps mostly to one part of the cell, but no two atoms hold a fifth of its orbital, which is the least that counts as localised here.", "In the lowest structure in r²SCAN+rVV10 where the hole hasn't spread right through the cell, it gains 0.06 eV over a free one at the valence-band top. That is only for information, and lacks the correction for the cell's size, which would probably raise it.", "The remaining notes are on the crystal's structure and ground state.", "Its volume ends 7% smaller than in the measured structure from which it began. The calculation leaves out thermal and zero-point expansion."]}, "run_times": {"this_property": ["Our DFT code, r²SCAN single point, 2 runs (64 atoms): 9 s (18 k-points) and 19 s (60 k-points) on 16 vCPUs (AMD EPYC).", "Our DFT code, r²SCAN single point with band energies, 3 runs (64 atoms, 18 k-points): from 25 s (bands at 42 k-points) to 37 s (bands at 89 k-points) on 16 vCPUs (AMD EPYC), summing to 88 s.", "Our DFT code, r²SCAN DFPT Γ-point phonons, permittivity and Born charges with their ground state (64 atoms, 18 k-points, further k-points of its own for the field's response): 2.9 min on 16 vCPUs (AMD EPYC).", "pydefect, finite-size charge corrections, 5 runs: 3 to 6 s each on 4 vCPUs (AMD EPYC), summing to 23 s."]}}